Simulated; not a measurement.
{"formula": "Ba6As3P", "space_group": "P2_1/c", "property": "surface energy and band edges", "of": {"face": "(0 1 0)", "termination": "2 Ba, with BaAs at 0.91 Å beneath it as cut"}, "method": {"name": "r²SCAN+rVV10 on a slab", "program": "dft"}, "notes": ["The cut breaks 8.6 Ba–As (3.24 to 3.72 Å) and 2.2 Ba–P (3.19 Å) bonds per nm², for the two new faces together.", "The slab is bare and stoichiometric. A learned potential (PET-OMat) chose its cut and starting positions, from which r²SCAN+rVV10 relaxed it, with its middle held."], "caution": "Some of these results are doubtful; see the notes after them.", "values": {"surface_energy_J_per_m2": null, "ionisation_energy_eV": null, "electron_affinity_eV": null}, "structure": {"cell": {"a": 8.101, "b": 8.629, "c": 13.994, "beta": 125.21}, "sites": [["Ba", "4e", 0.1012, 0.0836, 0.2528], ["Ba", "4e", 0.2619, 0.6833, 0.0746], ["Ba", "4e", 0.3931, 0.1871, 0.074], ["As", "2a", 0, 0, 0], ["As", "4e", 0.2775, 0.077, 0.7508], ["P", "2d", 0.5, 0, 0.5]], "relaxed_in": "r²SCAN+rVV10", "starting_structure": "a calculated one from the Alexandria database", "slab": {"atoms": 60, "thickness_A": 25.9, "surface_cell": {"a": 8.1, "b": 11.43, "gamma": 90.2}}}, "ground_state": {"method": "r²SCAN+rVV10", "program": "dft", "energy_above_hull_meV_per_atom": 61, "magnetic_order": "none"}, "notes_on_the_results": {"notes": ["More than 3.5 Å below the face, neighbouring atoms move 0.8 Å against each other as the slab relaxes, so it may no longer be a piece of this crystal. So its figures are unreliable, and none is given as a value.", "The remaining notes are on the crystal's structure and ground state.", "At its size, the gap in r²SCAN+rVV10 is typically 20 to 40% too narrow, by our tests, and can be under half the real one."], "on_the_method": {"known_error": "None applies, since it gives no value."}}, "run_times": {"this_property": ["The learned potential PET-OMat, first guess at the structure, which DFT may not use (20 atoms): 8 s on 4 vCPUs (Intel Xeon).", "The learned potential PET-OMat, screening and relaxations of candidate slabs, 3 runs (at most 128 atoms): from 74 s (1 face) to 11 min (12 faces) on 16 vCPUs, summing to 14 min.", "r²SCAN+rVV10 relaxation in a fixed cell, 5 runs (cell with vacuum): from 18 s (20 atoms, 9 k-points, 5 steps) to 99 s (60 atoms, 6 k-points, 9 steps) on 16 vCPUs (AMD EPYC), summing to 4.4 min.", "r²SCAN+rVV10 single point, 11 runs: from 14 s (20 atoms, 16 k-points, cell with vacuum) to 2.6 min (40 atoms, 49 k-points, cell with vacuum) on 16 vCPUs, summing to 9.4 min.", "r²SCAN+rVV10 single point (20 atoms, 4 k-points, cell with vacuum): 23 s on 4 vCPUs (AMD EPYC).", "r²SCAN+rVV10 single point with band energies, 4 runs: from 12 s (20 atoms, 24 k-points, bands at 1 k-point) to 2.6 min (60 atoms, 12 k-points, bands at 17 k-points, cell with vacuum) on 16 vCPUs (AMD EPYC), summing to 4.3 min.", "HSE06 single point with band energies (20 atoms, 12 k-points, bands at 2 k-points): 29 s on 32 vCPUs (AMD EPYC).", "HSE06 single point (20 atoms, 4 k-points, cell with vacuum): 28 s on 16 vCPUs (AMD EPYC).", "Together these used 9.0 vCPU-hours.", "These runs were for 4 cuts of its faces together."]}}